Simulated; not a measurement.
{"formula": "Ni4PdPt3", "space_group": "P4/mmm", "property": "band gap", "method": {"name": "HSE06, without phonons or spin–orbit coupling", "program": "dft", "known_error": "In our tests HSE06 closed several narrow gaps, of up to 0.3 eV, and an optical one of 0.75 eV. A zero can also be false where the real crystal has a lower symmetry."}, "notes": ["The remaining notes are on the crystal's structure and ground state.", "r²SCAN can give a metal moments that are too large, or that the real one lacks, and can choose the wrong order."], "values": {"band_gap_eV": 0.0}, "structure": {"cell": {"a": 3.105, "c": 10.883}, "sites": [["Ni", "2g", 0, 0, 0.1264], ["Ni", "2g", 0, 0, 0.3749], ["Pd", "1c", 0.5, 0.5, 0], ["Pt", "1d", 0.5, 0.5, 0.5], ["Pt", "2h", 0.5, 0.5, 0.2496]], "relaxed_in": "r²SCAN", "starting_structure": "a calculated one from the Alexandria database"}, "ground_state": {"method": "r²SCAN", "program": "dft", "energy_above_hull_meV_per_atom": 74, "band_gap_eV": 0.0, "band_gap_with_spin_orbit_eV": 0.0, "magnetic_order": "ferromagnetic"}, "notes_on_the_results": {"notes": ["Neither spin has a gap at the Fermi level in HSE06."]}, "run_times": {"this_property": ["HSE06 single point with band energies (8 atoms, 144 k-points, bands at 9 k-points, spin-polarised): 27 s on 16 vCPUs (AMD EPYC).", "HSE06 single point (8 atoms, 144 k-points, spin-polarised): 35 s on 16 vCPUs (Intel Xeon).", "Together these used 17 vCPU-minutes."]}}